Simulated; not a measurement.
{"formula": "TbCo4B4", "space_group": "P4_2/nmc", "property": "magnetic ground state among collinear orders", "method": {"name": "r²SCAN", "program": "our DFT code", "known_error": "On metals of V to Ni other than oxides and halides in our tests, it told rightly whether a magnet has a net moment or is an antiferromagnet in 82 of 96, made strong magnets' net moments 14% too large on average, and gave moments to 13 of 22 that have no magnetic order. Its competing phases and elements may have used one too. Put on one zero, their energies agreed within 0.13 meV per atom in nine of ten, but about one magnetic run in fifty ended in another state."}, "notes": ["The moments are spins alone, and a site's is that within a sphere whose radius is about 0.4 of its atom's shortest bond.", "A real form can lie above another if it is made at high pressure or temperature. DFT can also misrank two forms, as r²SCAN puts rutile above anatase, and hcp Co above bcc.", "Tb is calculated as trivalent, with its 4f electrons held in the core, so their moment and levels are left out. Its PAW file is pslibrary's, regenerated with an added f projector that was set by agreement with VASP.", "r²SCAN puts the magnetic metals Cr, Fe and Co too low in energy beside many of their compounds, so one that has been made can seem unstable, most of all where that element is among its competing phases.", "r²SCAN can give a metal moments that are too large, or that the real one lacks, and can choose the wrong order."], "caution": "Some of these results are doubtful; see the notes after them.", "structure": {"origin_choice": 2, "cell": {"a": 4.998, "c": 6.935}, "sites": [["Tb", "2a", 0.75, 0.25, 0.75], ["Co", "8g", 0.25, 0.5045, 0.6158], ["B", "8g", 0.25, 0.0745, 0.9097]], "relaxed_in": "r²SCAN", "starting_structure": "a calculated one from the Materials Project"}, "values": {"magnetic_order_without_4f_moments": "antiferromagnetic", "kind_of_order_is_decided_in_this_method": false, "net_moment_without_4f_moments_μB_per_formula_unit": 0.0, "site_moments_without_4f_moments_μB": {"Co": [0.79, -0.79, 0.66, -0.66, 0.6, -0.6]}, "list_of_orders": [{"order": "parallel spins", "energy_meV_per_magnetic_atom": 0}, {"order": "spins opposed in none of the Co–Co pairs at 2.45 Å, none at 2.53 Å, all at 2.55 Å, half at 2.98 Å and all at 5.37 Å", "energy_meV_per_magnetic_atom": 0.8}, {"order": "the ground state's order (spins opposed in none of the Co–Co pairs at 2.45 Å, none at 2.53 Å, half at 2.55 Å, half at 2.98 Å and all at 5.37 Å)", "energy_meV_per_magnetic_atom": 1.7}, {"order": "spins opposed in none of the Co–Co pairs at 2.45 Å, none at 2.53 Å, all at 2.55 Å, half at 2.98 Å and none at 5.37 Å", "energy_meV_per_magnetic_atom": 10.1}, {"order": "spins opposed in all of the Co–Co pairs at 2.45 Å, half at 2.53 Å, all at 2.55 Å, none at 2.98 Å and half at 5.37 Å", "energy_meV_per_magnetic_atom": 26}]}, "ground_state": {"method": "r²SCAN", "program": "our DFT code", "energy_above_hull_meV_per_atom": 16}, "notes_on_the_results": {"notes": ["By their coarse meshes of k-points, the list's energies can be several meV off.", "The crystal lies 16 meV per atom above another structure of this formula, one built by analogy with a form of SmCo₄B₄, in space group P4_2/n.", "The magnetic order is undecided, since the lowest states are too close to rank with confidence. One of them has a net moment of 2.6 μB per formula unit, and the values are for another. Spins are parallel out to 2.45 Å, and opposed in 1/6 of the Co–Co pairs at 2.54 Å and in half at 2.97 Å.", "This is the lowest state found from 17 collinear starts. The list's distances and energies, per Co, are from rougher runs with fewer k-points, on the structure relaxed from parallel spins. With the two compared states relaxed and with the full k-points, this state lies 1.7 meV per Co below parallel spins. The list leaves out further states, from +17.3 up.", "In its magnetic order, a distortion strains the crystal by up to 0.4% and shifts atoms by up to 0.04 Å, which is averaged out in the structure that is given."]}}